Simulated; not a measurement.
{"series": "Ce on In in In₂O₃", "what_changes": "the dopant's concentration, and with it the shape of its ordered array", "about": "These values are gathered from the members' own records, and the series may have further members that aren't given here. A pair of members is compared in the methods that have both. The methods disagree on it if two put it in opposite orders, each by more than any stated margin, and it's otherwise too close to tell if one is within that margin. Signs are counted likewise. A percentage is null where the mean size is within the margin. Agreement between methods doesn't show that they're right.", "quantities": [{"quantity": "free electrons for each dopant, with holes negative", "methods_and_checks": ["Plane-wave PAW calculations in VASP 6.6.1 (our patched build) of ordered supercells with the undoped lattice, on r²SCAN's structures (with rVV10 in a layered host), with no spin–orbit coupling. Our own script unfolds their bands onto the host's."], "members": [{"member": "3.12% of the In sites (9.5×10²⁰ cm⁻³)", "note": "It takes the site In 24d, beside 6 O. Another site or form lies close, and the other methods might prefer it. In LAK it has a moment. In r²SCAN, TASK and LAK its own states pin the Fermi level, so its carriers are a rough estimate, which is very sensitive to its bonds and the k-mesh. In r²SCAN it mixes so much with the band that its mass is rough.", "TASK": 0.34, "LAK": 0.35}, {"member": "6.25% of the In sites (1.9×10²¹ cm⁻³)", "note": "It takes the site In 24d, beside 6 O. Another site or form lies close, and the other methods might prefer it. In HSE06, r²SCAN, TASK and LAK it has a moment. In HSE06, r²SCAN, TASK and LAK its own states pin the Fermi level, so its carriers are a rough estimate, which is very sensitive to its bonds and the k-mesh.", "HSE06": 0.16, "TASK": 0.32, "LAK": 0.32}]}, {"quantity": "the change in the gap between the host's band edges, at the undoped lattice, in eV", "methods_and_checks": ["Plane-wave PAW calculations in VASP 6.6.1 (our patched build) of ordered supercells with the undoped lattice, on r²SCAN's structures (with rVV10 in a layered host), with no spin–orbit coupling. Our own script unfolds their bands onto the host's. None of these functionals has the carriers' dynamical screening, which narrows a real doped crystal's gap, and only the hybrid has part of their exchange. The gap's narrowing by carriers missed our check: for Si in β-Ga₂O₃ and Zn in GaAs, HSE06 gave only about 12% of that inferred from measurements, and the meta-GGAs about 5%. For 11 isovalent dopants in tetrahedral hosts and In₂O₃, HSE06's change of gap, with the lattice free, always had the measured sign, and a median error of 0.02 eV, or 18% (15 to 34% in the meta-GGAs). It missed our check on the differences between one host's dopants. The array's shape matters. For 147 dopants in two shapes of cell, scaled to one concentration, r²SCAN's change of gap differed by a median of 0.012 eV (28% of it), and for one in ten by over 0.04 eV, or more than its own size. The edges are the host's own, at 0.19 of the way from Γ to H and at Γ, and each is the mean of any states that the dopant splits, at one k-point of the cell. Its own states, a split-off one or another valley may lie further into the gap."], "members": [{"member": "3.12% of the In sites (9.5×10²⁰ cm⁻³)", "note": "It takes the site In 24d, beside 6 O. Another site or form lies close, and the other methods might prefer it. In LAK it has a moment. In r²SCAN, TASK and LAK its own states pin the Fermi level, so its carriers are a rough estimate, which is very sensitive to its bonds and the k-mesh. In r²SCAN it mixes so much with the band that its mass is rough.", "r²SCAN": 0.14, "TASK": 0.122, "LAK": 0.144}, {"member": "6.25% of the In sites (1.9×10²¹ cm⁻³)", "note": "It takes the site In 24d, beside 6 O. Another site or form lies close, and the other methods might prefer it. In HSE06, r²SCAN, TASK and LAK it has a moment. In HSE06, r²SCAN, TASK and LAK its own states pin the Fermi level, so its carriers are a rough estimate, which is very sensitive to its bonds and the k-mesh.", "HSE06": 0.294, "r²SCAN": 0.289, "TASK": 0.271, "LAK": 0.293}], "agreement": {"margin": 0.01, "all methods": {"on_each_member's_sign": {"agree": 2, "disagree": 0}, "on_each_pair's_order": {"agree": 1, "disagree": 0}}, "TASK against r²SCAN": {"on_each_member's_sign": {"agree": 2, "disagree": 0}, "on_each_pair's_order": {"agree": 1, "disagree": 0}, "mean_difference": -0.018, "mean_absolute_difference_as_percent_of_the_mean_size": 8.4, "mean_absolute_difference_in_changes_between_members_as_percent_of_their_mean_size": 0.0}, "LAK against r²SCAN": {"on_each_member's_sign": {"agree": 2, "disagree": 0}, "on_each_pair's_order": {"agree": 1, "disagree": 0}, "mean_difference": 0.004, "mean_absolute_difference_as_percent_of_the_mean_size": 1.9, "mean_absolute_difference_in_changes_between_members_as_percent_of_their_mean_size": 0.0}}}, {"quantity": "the change in the gap once the lattice is free, in eV", "methods_and_checks": ["Plane-wave PAW calculations in VASP 6.6.1 (our patched build) of ordered supercells with the undoped lattice, on r²SCAN's structures (with rVV10 in a layered host), with no spin–orbit coupling. Our own script unfolds their bands onto the host's. None of these functionals has the carriers' dynamical screening, which narrows a real doped crystal's gap, and only the hybrid has part of their exchange. The gap's narrowing by carriers missed our check: for Si in β-Ga₂O₃ and Zn in GaAs, HSE06 gave only about 12% of that inferred from measurements, and the meta-GGAs about 5%. For 11 isovalent dopants in tetrahedral hosts and In₂O₃, HSE06's change of gap, with the lattice free, always had the measured sign, and a median error of 0.02 eV, or 18% (15 to 34% in the meta-GGAs). It missed our check on the differences between one host's dopants. The array's shape matters. For 147 dopants in two shapes of cell, scaled to one concentration, r²SCAN's change of gap differed by a median of 0.012 eV (28% of it), and for one in ten by over 0.04 eV, or more than its own size. The edges are the host's own, at 0.19 of the way from Γ to H and at Γ, and each is the mean of any states that the dopant splits, at one k-point of the cell. Its own states, a split-off one or another valley may lie further into the gap. To that is added the undoped host's change of gap, in r²SCAN, under the strain that would free the doped cell."], "members": [{"member": "3.12% of the In sites (9.5×10²⁰ cm⁻³)", "note": "It takes the site In 24d, beside 6 O. Another site or form lies close, and the other methods might prefer it. In LAK it has a moment. In r²SCAN, TASK and LAK its own states pin the Fermi level, so its carriers are a rough estimate, which is very sensitive to its bonds and the k-mesh. In r²SCAN it mixes so much with the band that its mass is rough.", "r²SCAN": 0.079, "TASK": 0.061, "LAK": 0.082}, {"member": "6.25% of the In sites (1.9×10²¹ cm⁻³)", "note": "It takes the site In 24d, beside 6 O. Another site or form lies close, and the other methods might prefer it. In HSE06, r²SCAN, TASK and LAK it has a moment. In HSE06, r²SCAN, TASK and LAK its own states pin the Fermi level, so its carriers are a rough estimate, which is very sensitive to its bonds and the k-mesh.", "HSE06": 0.174, "r²SCAN": 0.168, "TASK": 0.151, "LAK": 0.172}], "agreement": {"margin": 0.01, "all methods": {"on_each_member's_sign": {"agree": 2, "disagree": 0}, "on_each_pair's_order": {"agree": 1, "disagree": 0}}, "TASK against r²SCAN": {"on_each_member's_sign": {"agree": 2, "disagree": 0}, "on_each_pair's_order": {"agree": 1, "disagree": 0}, "mean_difference": -0.0175, "mean_absolute_difference_as_percent_of_the_mean_size": 14.2, "mean_absolute_difference_in_changes_between_members_as_percent_of_their_mean_size": 1.1}, "LAK against r²SCAN": {"on_each_member's_sign": {"agree": 2, "disagree": 0}, "on_each_pair's_order": {"agree": 1, "disagree": 0}, "mean_difference": 0.0035, "mean_absolute_difference_as_percent_of_the_mean_size": 2.8, "mean_absolute_difference_in_changes_between_members_as_percent_of_their_mean_size": 1.1}}}, {"quantity": "the Fermi level's depth into the conduction band, in eV", "methods_and_checks": ["Plane-wave PAW calculations in VASP 6.6.1 (our patched build) of ordered supercells with the undoped lattice, on r²SCAN's structures (with rVV10 in a layered host), with no spin–orbit coupling. Our own script unfolds their bands onto the host's. The rise of the absorption edge, or of the Fermi level over the valence edge, missed our check: for 10 donors in oxides and GaN, HSE06's was always above the measured one, by a median of 0.24 eV, or 82%, and the meta-GGAs' by 0.23 to 0.29 eV. It had the right order in 39 of the 41 pairs of one lab's samples that differ by over 0.05 eV. Between two shapes of cell, for 120 donors and acceptors in r²SCAN, the dopant's effect on the Fermi level differed by a median of 0.006 eV (2% of its depth), and for one in ten by over 0.04 eV (9%). Its effect on the mass differed by under 4% of the mass for nine in ten."], "members": [{"member": "3.12% of the In sites (9.5×10²⁰ cm⁻³)", "note": "It takes the site In 24d, beside 6 O. Another site or form lies close, and the other methods might prefer it. In LAK it has a moment. In r²SCAN, TASK and LAK its own states pin the Fermi level, so its carriers are a rough estimate, which is very sensitive to its bonds and the k-mesh. In r²SCAN it mixes so much with the band that its mass is rough.", "r²SCAN": 0.749, "TASK": 0.581, "LAK": 0.635}, {"member": "6.25% of the In sites (1.9×10²¹ cm⁻³)", "note": "It takes the site In 24d, beside 6 O. Another site or form lies close, and the other methods might prefer it. In HSE06, r²SCAN, TASK and LAK it has a moment. In HSE06, r²SCAN, TASK and LAK its own states pin the Fermi level, so its carriers are a rough estimate, which is very sensitive to its bonds and the k-mesh.", "HSE06": 0.603, "r²SCAN": 1.007, "TASK": 0.804, "LAK": 0.857}], "agreement": {"margin": 0.03, "all methods": {"on_each_member's_sign": {"agree": 2, "disagree": 0}, "on_each_pair's_order": {"agree": 1, "disagree": 0}}, "TASK against r²SCAN": {"on_each_member's_sign": {"agree": 2, "disagree": 0}, "on_each_pair's_order": {"agree": 1, "disagree": 0}, "mean_difference": -0.185, "mean_absolute_difference_as_percent_of_the_mean_size": 21.1, "mean_absolute_difference_in_changes_between_members_as_percent_of_their_mean_size": 13.6}, "LAK against r²SCAN": {"on_each_member's_sign": {"agree": 2, "disagree": 0}, "on_each_pair's_order": {"agree": 1, "disagree": 0}, "mean_difference": -0.132, "mean_absolute_difference_as_percent_of_the_mean_size": 15.0, "mean_absolute_difference_in_changes_between_members_as_percent_of_their_mean_size": 14.0}}}, {"quantity": "the electrons' optical mass, in free electron masses", "methods_and_checks": ["Plane-wave PAW calculations in VASP 6.6.1 (our patched build) of ordered supercells with the undoped lattice, on r²SCAN's structures (with rVV10 in a layered host), with no spin–orbit coupling. Our own script unfolds their bands onto the host's. The masses missed our check against measured plasma energies: for 10 pairs of host and dopant, HSE06's median error was 32%, and the meta-GGAs' 19 to 34%. In HSE06, Mo in In₂O₃ got no mass, and counts as a miss. P in Ge was within 1%, Sn in In₂O₃ about 10% too light, C in GaAs 45% too heavy, and Nb in SrTiO₃ 65% too light. Two labs' masses for Al in ZnO themselves differ by a factor of 1.8. Between two shapes of cell, for 120 donors and acceptors in r²SCAN, the dopant's effect on the Fermi level differed by a median of 0.006 eV (2% of its depth), and for one in ten by over 0.04 eV (9%). Its effect on the mass differed by under 4% of the mass for nine in ten."], "members": [{"member": "3.12% of the In sites (9.5×10²⁰ cm⁻³)", "note": "It takes the site In 24d, beside 6 O. Another site or form lies close, and the other methods might prefer it. In LAK it has a moment. In r²SCAN, TASK and LAK its own states pin the Fermi level, so its carriers are a rough estimate, which is very sensitive to its bonds and the k-mesh. In r²SCAN it mixes so much with the band that its mass is rough.", "r²SCAN": 0.375, "TASK": 0.339, "LAK": 0.327}, {"member": "6.25% of the In sites (1.9×10²¹ cm⁻³)", "note": "It takes the site In 24d, beside 6 O. Another site or form lies close, and the other methods might prefer it. In HSE06, r²SCAN, TASK and LAK it has a moment. In HSE06, r²SCAN, TASK and LAK its own states pin the Fermi level, so its carriers are a rough estimate, which is very sensitive to its bonds and the k-mesh.", "TASK": 0.384, "LAK": 0.372}], "agreement": {"margin": 0.03, "all methods": {"on_each_member's_sign": {"agree": 2, "disagree": 0}, "on_each_pair's_order": {"agree": 1, "disagree": 0}}, "LAK against TASK": {"on_each_member's_sign": {"agree": 2, "disagree": 0}, "on_each_pair's_order": {"agree": 1, "disagree": 0}, "mean_difference": -0.012, "mean_absolute_difference_as_percent_of_the_mean_size": 3.3, "mean_absolute_difference_in_changes_between_members_as_percent_of_their_mean_size": 0.0}}}, {"quantity": "the electrons' optical mass over that of the undoped host's rigid bands with as many, less one, in %", "methods_and_checks": ["Plane-wave PAW calculations in VASP 6.6.1 (our patched build) of ordered supercells with the undoped lattice, on r²SCAN's structures (with rVV10 in a layered host), with no spin–orbit coupling. Our own script unfolds their bands onto the host's. Between two shapes of cell, for 120 donors and acceptors in r²SCAN, the dopant's effect on the Fermi level differed by a median of 0.006 eV (2% of its depth), and for one in ten by over 0.04 eV (9%). Its effect on the mass differed by under 4% of the mass for nine in ten."], "members": [{"member": "3.12% of the In sites (9.5×10²⁰ cm⁻³)", "note": "It takes the site In 24d, beside 6 O. Another site or form lies close, and the other methods might prefer it. In LAK it has a moment. In r²SCAN, TASK and LAK its own states pin the Fermi level, so its carriers are a rough estimate, which is very sensitive to its bonds and the k-mesh. In r²SCAN it mixes so much with the band that its mass is rough.", "r²SCAN": 17.0, "TASK": 5.0, "LAK": 5.0}, {"member": "6.25% of the In sites (1.9×10²¹ cm⁻³)", "note": "It takes the site In 24d, beside 6 O. Another site or form lies close, and the other methods might prefer it. In HSE06, r²SCAN, TASK and LAK it has a moment. In HSE06, r²SCAN, TASK and LAK its own states pin the Fermi level, so its carriers are a rough estimate, which is very sensitive to its bonds and the k-mesh.", "TASK": 6.0, "LAK": 5.0}], "agreement": {"margin": 8.0, "all methods": {"on_each_member's_sign": {"agree": 0, "disagree": 0, "too_close_to_tell": 2}, "on_each_pair's_order": {"agree": 0, "disagree": 0, "too_close_to_tell": 1}}, "LAK against TASK": {"on_each_member's_sign": {"agree": 0, "disagree": 0, "too_close_to_tell": 2}, "on_each_pair's_order": {"agree": 0, "disagree": 0, "too_close_to_tell": 1}, "mean_difference": -0.5, "mean_absolute_difference_as_percent_of_the_mean_size": null, "mean_absolute_difference_in_changes_between_members_as_percent_of_their_mean_size": null}}}, {"quantity": "the rise of the vertical absorption edge with electrons, at the undoped lattice, in eV", "methods_and_checks": ["Plane-wave PAW calculations in VASP 6.6.1 (our patched build) of ordered supercells with the undoped lattice, on r²SCAN's structures (with rVV10 in a layered host), with no spin–orbit coupling. Our own script unfolds their bands onto the host's. None of these functionals has the carriers' dynamical screening, which narrows a real doped crystal's gap, and only the hybrid has part of their exchange. The rise of the absorption edge, or of the Fermi level over the valence edge, missed our check: for 10 donors in oxides and GaN, HSE06's was always above the measured one, by a median of 0.24 eV, or 82%, and the meta-GGAs' by 0.23 to 0.29 eV. It had the right order in 39 of the 41 pairs of one lab's samples that differ by over 0.05 eV."], "members": [{"member": "3.12% of the In sites (9.5×10²⁰ cm⁻³)", "note": "It takes the site In 24d, beside 6 O. Another site or form lies close, and the other methods might prefer it. In LAK it has a moment. In r²SCAN, TASK and LAK its own states pin the Fermi level, so its carriers are a rough estimate, which is very sensitive to its bonds and the k-mesh. In r²SCAN it mixes so much with the band that its mass is rough.", "r²SCAN": 0.893, "TASK": 0.706, "LAK": 0.78}, {"member": "6.25% of the In sites (1.9×10²¹ cm⁻³)", "note": "It takes the site In 24d, beside 6 O. Another site or form lies close, and the other methods might prefer it. In HSE06, r²SCAN, TASK and LAK it has a moment. In HSE06, r²SCAN, TASK and LAK its own states pin the Fermi level, so its carriers are a rough estimate, which is very sensitive to its bonds and the k-mesh.", "HSE06": 0.893, "r²SCAN": 1.303, "TASK": 1.084, "LAK": 1.154}], "agreement": {"margin": 0.03, "all methods": {"on_each_member's_sign": {"agree": 2, "disagree": 0}, "on_each_pair's_order": {"agree": 1, "disagree": 0}}, "TASK against r²SCAN": {"on_each_member's_sign": {"agree": 2, "disagree": 0}, "on_each_pair's_order": {"agree": 1, "disagree": 0}, "mean_difference": -0.203, "mean_absolute_difference_as_percent_of_the_mean_size": 18.5, "mean_absolute_difference_in_changes_between_members_as_percent_of_their_mean_size": 7.8}, "LAK against r²SCAN": {"on_each_member's_sign": {"agree": 2, "disagree": 0}, "on_each_pair's_order": {"agree": 1, "disagree": 0}, "mean_difference": -0.131, "mean_absolute_difference_as_percent_of_the_mean_size": 11.9, "mean_absolute_difference_in_changes_between_members_as_percent_of_their_mean_size": 8.8}}}, {"quantity": "the lattice's mean linear strain over the dopants' density, in Å³", "methods_and_checks": ["r²SCAN in VASP 6.6.1 (our patched build): the stress of an ordered supercell, relaxed at the undoped lattice, over the host's stiffness. Against measured lattices, for 17 dopants in Si, Ge, diamond, GaAs, GaSb and two oxides, the median error in the strain over the dopants' density was 0.25 Å³, or 9%, with every sign right, which passed our check. In those oxides, Nb's in SrTiO₃ was 1% too large, and Sn's in In₂O₃ 37% too small. It has no layered host. "], "members": [{"member": "3.12% of the In sites (9.5×10²⁰ cm⁻³)", "note": "It takes the site In 24d, beside 6 O. Another site or form lies close, and the other methods might prefer it. In LAK it has a moment. In r²SCAN, TASK and LAK its own states pin the Fermi level, so its carriers are a rough estimate, which is very sensitive to its bonds and the k-mesh. In r²SCAN it mixes so much with the band that its mass is rough.", "r²SCAN": 3.78}, {"member": "6.25% of the In sites (1.9×10²¹ cm⁻³)", "note": "It takes the site In 24d, beside 6 O. Another site or form lies close, and the other methods might prefer it. In HSE06, r²SCAN, TASK and LAK it has a moment. In HSE06, r²SCAN, TASK and LAK its own states pin the Fermi level, so its carriers are a rough estimate, which is very sensitive to its bonds and the k-mesh.", "r²SCAN": 3.71}]}]}